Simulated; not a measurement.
{"material": "amorphous Si₇₇B₂₃ oxide", "nominal_atomic_percent": {"B": 7.97, "O": 65.34, "Si": 26.69}, "how_its_cells_were_made": "The learned potential PET-MAD-S 1.6 cooled 6 melts of about 100 atoms (starting temperature 4500 K) at 120 K/ps, with its pressure corrected to DFT's, to 45% of their starting temperature, and then to 300 K in a few ps. VASP, in r²SCAN+rVV10 without spin, then relaxed each glass's atoms and volume at 0 K. Springs kept the hot anions from pairing. So fast a quench leaves more disorder than a real glass has, and the composition may really crystallise or unmix.", "cell": "Number 2 of 6. One cell's values scatter about the glass's.", "atoms_in_the_cell": {"B": 8, "O": 66, "Si": 27}, "structure": {"method": "A learned potential's quench, last relaxed in r²SCAN+rVV10 by our DFT code.", "cubic_cell_side_angstrom": 11.306, "positions_angstrom": {"B": [[6.72, 5.93, 0.5], [4.63, 4.92, 6.77], [6.81, 2.06, 9.39], [1.0, 3.06, 9.74], [4.99, 10.57, 0.13], [10.76, 7.06, 1.74], [3.79, 8.8, 5.82], [8.52, 0.6, 8.62]], "O": [[0.83, 1.95, 8.95], [5.37, 11.28, 7.06], [7.13, 7.23, 0.4], [10.39, 5.53, 9.65], [6.26, 2.16, 8.14], [1.62, 4.16, 9.19], [11.08, 9.95, 0.81], [7.96, 0.37, 7.39], [2.92, 11.27, 8.26], [8.41, 9.59, 0.09], [3.21, 8.84, 9.37], [3.49, 4.31, 7.22], [4.98, 8.37, 6.33], [7.05, 6.68, 6.38], [7.78, 1.12, 9.66], [9.84, 3.11, 8.62], [0.93, 0.97, 1.16], [0.46, 3.12, 10.98], [1.71, 7.93, 7.45], [4.77, 11.13, 1.36], [10.29, 8.12, 10.29], [4.68, 5.77, 5.69], [2.98, 7.93, 5.15], [1.93, 2.73, 4.43], [9.93, 6.65, 5.11], [1.17, 6.11, 5.64], [0.67, 3.4, 2.21], [6.19, 3.66, 3.61], [9.68, 11.13, 5.17], [4.62, 9.7, 3.46], [5.78, 4.7, 7.49], [6.61, 1.81, 5.54], [11.03, 4.3, 4.51], [6.04, 7.62, 4.13], [1.16, 0.25, 5.11], [8.53, 2.55, 3.86], [1.27, 7.09, 9.91], [6.46, 2.93, 10.35], [8.68, 0.15, 2.77], [7.18, 10.1, 4.49], [9.85, 2.12, 1.39], [9.68, 7.85, 1.46], [10.86, 1.68, 6.61], [11.28, 7.14, 2.99], [3.38, 1.32, 6.04], [2.35, 10.16, 1.79], [7.73, 4.18, 5.77], [7.11, 5.08, 1.53], [4.3, 11.06, 10.38], [0.01, 6.33, 0.72], [7.32, 2.31, 1.68], [5.9, 5.47, 10.81], [10.89, 1.79, 3.94], [9.45, 9.0, 3.82], [1.71, 10.63, 10.55], [8.25, 5.14, 8.19], [5.06, 3.56, 1.09], [6.91, 9.1, 2.19], [0.38, 8.56, 5.19], [4.02, 3.87, 9.89], [10.62, 5.0, 7.05], [5.83, 9.53, 11.19], [3.35, 6.24, 8.82], [9.88, 0.5, 8.77], [3.27, 0.64, 3.47], [3.32, 10.04, 6.04]], "Si": [[7.25, 3.06, 4.7], [8.73, 10.44, 4.05], [3.72, 10.72, 2.53], [9.88, 8.97, 0.3], [2.39, 7.54, 8.87], [11.12, 6.72, 10.44], [8.65, 1.76, 2.42], [6.16, 9.15, 3.59], [5.68, 7.08, 5.61], [0.5, 3.12, 3.78], [6.42, 3.64, 1.99], [3.77, 0.02, 6.9], [6.55, 1.07, 6.97], [1.19, 10.74, 0.77], [7.07, 8.82, 0.63], [10.71, 1.78, 8.21], [2.43, 1.22, 4.74], [10.95, 0.82, 5.25], [10.53, 7.9, 4.26], [0.12, 2.38, 1.07], [5.31, 3.95, 10.82], [9.79, 4.71, 8.39], [10.98, 5.49, 5.58], [3.02, 10.43, 9.63], [1.56, 7.65, 5.86], [7.24, 5.17, 6.96], [3.11, 4.63, 8.78]]}}, "density": {"method": "The volume that VASP's r²SCAN+rVV10 gave after the learned potential's quench.", "known_error": "It was 4% from the measured density (root mean square) in 45 oxide glasses and dense films.", "g_per_cm3": 2.18}, "thermal_conductivity": {"method": "Calculated by the harmonic theory of Allen and Feldman, in r²SCAN+rVV10 without spin, by our plane-wave PAW DFT code. That relaxed the cell's atoms again at its volume, to 0.003 eV/Å, and found its force constants by perturbation theory, at 500 eV and Γ. They were interpolated to 4×4×4 wavevectors, with the long-ranged forces of the Born charges. A mode's diffusivity sums its couplings to the others by the heat flux, and we gave that sum's delta function a Gaussian's standard deviation of 1.6 meV, which is four spacings of the lower half of the modes. The modes have Bose–Einstein statistics, and the structure is frozen at every temperature. Anharmonicity, the long free paths of sound waves, any electrons' heat and a film's interfaces are left out.", "known_error": "It usually reads low, and it failed its check on films. For about 55 bulk oxide glasses at room temperature, it gave a median 0.8 of the measured value, and 0.65 to 1.1 for eight in ten. About a quarter of those were measured as diffusivities, which we multiplied by our own heat capacities. For 19 oxide and nitride films the median was 0.8 too, but that range was 0.5 to 1.6, and it predicted the changes between one laboratory's films no better than assuming none. In–Zn and In–Ga–Zn oxides read 0.45 to 0.75, and no oxide of Hf or Zr could be checked. Other temperatures are nearly unchecked, and the cold values can be much lower still, as Si₃N₄'s was at 100 K.", "at_300_k_w_per_m_k": 0.819, "along_x_y_and_z_at_300_k_w_per_m_k": [0.778, 0.781, 0.898], "by_temperature_w_per_m_k": {"100 K": 0.408, "150 K": 0.562, "200 K": 0.673, "250 K": 0.756, "300 K": 0.819, "400 K": 0.908, "500 K": 0.965, "600 K": 1.0}}, "dielectric_response": {"method": "Perturbation theory in r²SCAN+rVV10 by our DFT code, on a shifted 2×2×2 mesh, with the ions' part from the harmonic modes at Γ. One soft mode can dominate that part in a cell.", "known_error": "These weren't themselves checked against measurements. In 356 oxide cells both constants were a median 2% above those of a method in VASP, whose static constant erred by about 25% against measured oxides. That one was 1.6 to 1.8 times too high for five of nine films with much La or Zr, and only 0.4 to 0.6 of the four highest measured constants, those of Nb₂O₅, SrTa₂O₆, LaLuO₃ and a bismuth borate.", "electronic_dielectric_constant": 2.15, "static_dielectric_constant": 3.69, "mean_born_charges_e": {"B": 2.14, "O": -1.57, "Si": 3.21}}, "run_times": ["r²SCAN+rVV10 relaxation, perturbation theory with a field and Allen–Feldman sums in our DFT code (101 atoms): 402 s on 16 vCPUs (AMD EPYC)."]}